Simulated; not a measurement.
{"formula": "MoPt", "space_group": "Amm2", "property": "relaxed structure and formation energy", "method": {"name": "r²SCAN", "program": "dft", "known_error": "On alloys and other crystals with few anions or none in our tests, it missed measured formation enthalpies by 0.05 eV per atom and volumes by 1.5% on average. Its competing phases and elements may have used any of our builds. Put on one zero, their energies agreed within 0.13 meV per atom in nine of ten, but about one magnetic run in fifty ended in another state."}, "notes": ["A learned potential took the relaxation's first steps, and DFT finished it. No distortion of lower symmetry was looked for, except any that an order of spins or orbitals brings, so the crystal may be unstable against one.", "The values with spin–orbit coupling rest on a further run, with no atom moved. All the others leave it out.", "The hull is built from a list of measured and predicted phases of these elements, in the same method. Most of those were relaxed by a learned potential and then loosely by DFT, which in a few left the potential's cell as it was.", "In our tests the cohesive energies of 22 transition metals missed by 0.4 eV per atom on average, and a compound carries its elements' errors in proportion.", "The states at the Fermi level are averaged over about 0.1 eV.", "A label such as Mo1 counts that element's sites, in the structure's order.", "The formation energy is relative to bcc Mo and fcc Pt."], "values": {"formation_energy_eV_per_atom": -0.271, "energy_above_hull_meV_per_atom": 77, "cohesive_energy_eV_per_atom": 5.93, "band_gap_eV": 0.0, "states_at_fermi_level_per_eV_per_atom": 0.71, "unenhanced_sommerfeld_coefficient_mJ_per_K2_per_mol_of_atoms": 1.67, "density_g_per_cm3": 15.88, "volume_Å3_per_atom": 15.22, "magnetic_order": "none", "formation_energy_with_spin_orbit_eV_per_atom": -0.264, "band_gap_with_spin_orbit_eV": 0.0, "states_at_fermi_level_with_spin_orbit_per_eV_per_atom": 0.69, "dimensions_of_bonding": 3, "is_polar": true, "nearest_neighbours_Å": {"Mo–Mo": 2.74, "Mo–Pt": 2.74, "Pt–Pt": 2.75}, "neighbours": {"Mo1": "4 Mo at 2.74 Å and 8 Pt at 2.75 to 2.86 Å [anticuboctahedron]", "Mo2": "7 Pt at 2.74 to 2.83 Å and 5 Mo (2 at 2.74, 2 at 2.78 and 1 at 2.85 Å) [anticuboctahedron]", "Pt1": "4 Pt at 2.75 Å and 8 Mo at 2.78 to 2.83 Å [anticuboctahedron]", "Pt2": "7 Mo at 2.74 to 2.86 Å and 5 Pt (2 at 2.75, 2 at 2.78 and 1 at 2.85 Å) [anticuboctahedron]"}, "lowest_mixture_of_other_formulas": [{"formula": "MoPt2", "space_group": "Immm", "share_of_atoms": 0.75, "formation_energy_eV_per_atom": -0.387, "structure_is_from": "the Materials Project"}, {"formula": "Mo", "share_of_atoms": 0.25}], "energy_above_that_mixture_meV_per_atom": 20}, "measured": ["Measured on MoPt (phase not stated): density 15.7 g/cm³ (approximate)."], "structure": {"cell": {"a": 4.466, "b": 8.47, "c": 4.828}, "sites": [["Mo", "2a", 0, 0, 0], ["Mo", "4e", 0.5, 0.1681, 0.1487], ["Pt", "2b", 0.5, 0, 0.6433], ["Pt", "4d", 0, 0.1681, 0.4866]], "relaxed_in": "r²SCAN", "before_relaxation": {"source": "a calculated one from the Alexandria database", "space_group": "Amm2", "cell": {"a": 4.498, "b": 8.507, "c": 4.865}, "sites": [["Mo", "2a", 0, 0, 0], ["Mo", "4e", 0.5, 0.1669, 0.1496], ["Pt", "2b", 0.5, 0, 0.6444], ["Pt", "4d", 0, 0.1685, 0.4872]]}}, "notes_on_the_results": {"notes": ["The crystal lies 77 meV per atom above another structure of this formula, one from the Materials Project in space group Pmma. That structure has a formation energy of −0.348 eV per atom and 15.1 Å³ per atom, and is listed with 4 atoms in its primitive cell. On its own mesh of k-points, that structure's gap is zero in r²SCAN. The Materials Project or the COD lists a sample in that space group.", "No lower state came from starting with parallel or opposed spins."]}, "run_times": {"relaxation_and_ground_state": ["The learned potential PET-MAD, first guess at the structure, which DFT may not use (6 atoms): 10 s on 4 vCPUs (Intel Xeon).", "r²SCAN single point, 11 runs: from 13 s (6 atoms, 360 k-points, light settings) to 50 s (12 atoms, 180 k-points, spin-polarised, light settings) on 4 vCPUs (Intel Xeon), summing to 6.2 min.", "r²SCAN relaxation (6 atoms, 448 k-points, 5 steps): 19 s on 4 vCPUs (Intel Xeon).", "r²SCAN relaxation (6 atoms, 1,000 k-points, 4 steps): 21 s on 16 vCPUs (Intel Xeon).", "r²SCAN single point with band energies (6 atoms, 504 k-points, bands at 370 k-points): 16 s on 16 vCPUs (Intel Xeon).", "r²SCAN single point with density of states (6 atoms, 216 k-points, 1,728-point k-mesh for the density of states): 28 s on 4 vCPUs (Intel Xeon).", "r²SCAN+SOC single point with density of states (6 atoms, 216 k-points, 1,728-point k-mesh for the density of states): 24 s on 16 vCPUs (Intel Xeon).", "Together these used 45 vCPU-minutes."]}}